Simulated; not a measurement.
{"title": "On GaN(0001), with three F for every four top Ga atoms, one Ga atom takes 1 acac in exchange for the surface's halide", "sort": "ligand exchange", "process": "A model of a step in thermal atomic layer etching. Materials and reagents are varied systematically, so this pair needn't be a known or workable etch.", "surface": "GaN(0001), with three F for every four top Ga atoms. The reacting atom is one of the top Ga atoms, chosen for its bonds to F. It starts with 3 N and 3 F as neighbours, of which no F is terminal.", "notation": "Each energy is that of its equation's right side less the left, so it's negative where energy is released. What isn't in square brackets is a gas. acac is acetylacetonate.", "series": [{"series": "On fluorides and fluorinated surfaces, a metal atom takes 1 acac in exchange for the surface's halide", "what_changes": "the surface", "here": "GaN(0001), with three F for every four top Ga atoms"}, {"series": "On GaN(0001), with three F for every four top Ga atoms, one Ga atom takes 1 of an anionic ligand in exchange for the surface's halide", "what_changes": "the ligand", "here": "acac"}, {"series": "On GaN(0001), with three F for every four top Ga atoms, one Ga atom takes one acac after another", "what_changes": "their number", "here": 1}], "method": {"slab": "The slab was cut from the bulk crystal, with 4 bilayers, and H on three in four of the back's N atoms, which fills its bands. The lowest 2 bilayers and those H are held. A search with a learned potential then led to a lower form of its top, which DFT confirmed and relaxed. For this record DFT relaxed all but the 76 held atoms of the slab's 152 (Ga₆₄N₆₄H₁₂F₁₂), in a periodic cell of 12.71 by 12.71 Å at 120° (1.40 nm²) that is 30 Å high.", "dft": "Plane-wave PAW DFT in our DFT code, with a cutoff of 570 eV (around which the plane waves fade out), the Γ point alone, Gaussian smearing of 0.02 eV and a dipole correction. Each gas is one molecule in a box, at the same cutoff. Structures were converged on r²SCAN+rVV10's own forces, to 0.03 eV/Å unless a doubt says otherwise, by our optimiser, in which a learned potential only chooses the next point. Each energy is then a single point with a search for lower electronic states, magnetic ones included. The values in HSE06-D3(BJ), rev-vdW-DF2, RPBE and ωB97M-V are such single points on r²SCAN+rVV10's structures, and not those methods' own minima or saddles. RPBE has no dispersion term, so can put a state that dispersion binds, as it does a large adsorbed molecule, far too high.", "search": "Each changed surface was searched with the potential PET-MAD-S 1.6, learned from r²SCAN without spin, with D3(BJ) added, in 192 relaxations from random starts, short hot dynamics, ligands placed anew and hops of anions. Only forms in which every ligand is whole and bonded to the reacting atom, and no other metal atom has moved by over 1.6 Å, were counted. Molecules' shapes and spins were searched with the learned potential OrbMol-v2. DFT relaxed the lowest one or few of each, and its own lowest is given. A lower form may exist."}, "known_errors": ["This sort missed our check against the temperatures at which chlorosilanes and TiCl₄ begin to etch fluoride powders, which tests only an order. Over 17 cases, the energy of an atom's whole removal from one flat face in r²SCAN+rVV10 put 28 of 38 like pairs (74%) in the measured order, where the mark was 75% and chance gives 50%. Those cases rest on seven slabs, and no other ligand or sort of surface was tested.", "A search with twice the effort and another seed led DFT to a form of one of the changed surfaces over 0.1 eV lower in 11 of 46 repeated cases (by up to 1.33 eV). Those repeats were made without any deeper search. On halides, slabs with 1.5 to 2.1 times the atoms changed 12 cases' energies by 0.076 eV on average (2.1% of their mean size), and by at most 0.22. VASP, on the same structures and where it found the same total moments, changed 26 cases' energies by 0.035 eV on average (1.3% of their mean size), and by at most 0.18. A finer k-mesh changed 24 cases' energies by 0.007 eV on average (0.2% of their mean size), and by at most 0.08.", "With two or more ligands on the atom, one search alone can miss a far lower form. ", "Molecules and crystals passed our check of the changes between like cases, against measured or tabulated enthalpies, which include the vibrations that these energies lack. r²SCAN+rVV10's mean errors, with their shares of the enthalpies' mean size, were 0.17 eV (5%) for 19 sublimations of halides, 0.10 eV (9%) for 13 gaseous dimers and adducts, 0.31 eV (33%) for 9 gas reactions that each exchange two to four F for Cl (half of it from InF₃ alone) and 0.33 eV (35%) for 4 reactions that form gaseous acetylacetonates. In the first two groups its values mostly lie above the enthalpies. On r²SCAN+rVV10's structures the four shares were 4, 8, 50 and 52% in HSE06-D3(BJ); 11, 10, 39 and 46% in rev-vdW-DF2; 43, 42, 41 and 53% in RPBE; 4, 5, 35 and 24% in ωB97M-V.", "Energies are electronic ones, extrapolated to no smearing, with no zero-point, thermal or entropy terms and no spin–orbit coupling. They hold for this slab and coverage, and the slab's size wasn't varied for this case.", "These are differences between minima. No barrier was calculated, nor any decomposition of the ligands, and each gas is the one written molecule, though some would condense or form larger ones."], "doubts": ["The slab is undoped, so the field of the crystal's spontaneous polarisation isn't screened by carriers."], "values": [{"quantity": "energy to take up the last ligand from its acid", "definition": "[the starting surface] + Hacac → [the surface with 1 acac on its Ga atom and 1 F fewer] + HF", "eV": {"r²SCAN+rVV10": -1.64, "HSE06-D3(BJ)": -1.86, "rev-vdW-DF2": -1.4, "RPBE": -0.56, "ωB97M-V": -1.75}, "agreement": "The 4 methods with dispersion agree on the sign, and span 0.46 eV, or 28% of r²SCAN+rVV10's value. RPBE, without dispersion, has the same sign as r²SCAN+rVV10."}, {"quantity": "energy to take up the last ligand from another reagent", "definition": "[the starting surface] + Sn(acac)₂ → [the surface with 1 acac on its Ga atom and 1 F fewer] + SnF(acac)", "eV": {"r²SCAN+rVV10": -1.87, "HSE06-D3(BJ)": -2.09, "rev-vdW-DF2": -1.66, "RPBE": -1.13, "ωB97M-V": -1.9}, "agreement": "The 4 methods with dispersion agree on the sign, and span 0.43 eV, or 23% of r²SCAN+rVV10's value. RPBE, without dispersion, has the same sign as r²SCAN+rVV10."}], "notes": ["With 1 acac, 4 of the surface's own F have gone to new sites, and that state's energy includes this, on which the methods can differ much."], "states": {"about": "All of these are r²SCAN+rVV10's, unless a key names another method. An atom's number is its place in the cell, and a bonded neighbour is any atom within about 1.3 times the sum of the covalent radii. A slab's gap and edges are those of the whole thin slab at its k-points, surface states and underside included, so they aren't the material's own. The dipole is the whole cell's, and is positive where its positive end is on top. Numbers differ from state to state. Positions are those of the reacting atom, its ligands and their bonded neighbours, or of the atoms around a vacancy, with the vacuum along +z.", "each": [{"state": "the starting surface", "formula": "Ga₆₄N₆₄H₁₂F₁₂", "bonded_neighbours_Å": {"Ga127": "N107 1.98, N111 1.98, N100 1.99, F144 2.08, F147 2.12, F151 2.23"}, "bonds_that_tie_it_to_the_surface_Å": {"Ga127": [1.98, 1.98, 1.99, 2.08, 2.12, 2.23]}, "bader_charges_e": {"Ga127": 1.9}, "gap_eV": {"r²SCAN+rVV10": 2.46, "HSE06-D3(BJ)": 3.31}, "band_edges_from_the_vacuum_eV": {"r²SCAN+rVV10": {"highest_filled": -8.17, "lowest_empty": -5.71}, "HSE06-D3(BJ)": {"highest_filled": -8.77, "lowest_empty": -5.46}}, "dipole_e_Å": -3.0, "positions_Å": "N100 4.76 9.99 14.63; N107 3.06 7.34 14.71; N111 1.66 10.11 14.63; Ga127 3.17 9.15 15.49; F144 3.44 10.85 16.66; F147 4.53 8.06 16.69; F151 1.40 8.51 16.68"}, {"state": "the surface with 1 acac on its Ga atom and 1 F fewer", "formula": "Ga₆₄C₅H₁₉N₆₄O₂F₁₁", "other_starts_relaxed_by_dft_lie_higher_by_eV": [0.06, 0.28, 0.28], "bonded_neighbours_Å": {"Ga127": "O158 1.90, O152 2.33, N111 1.95, N107 1.99, N100 1.99"}, "bonds_that_tie_it_to_the_surface_Å": {"Ga127": [1.95, 1.99, 1.99]}, "ligands'_bonds_to_metal_atoms_Å": ["acac: O152–Ga121 1.94, O152–Ga127 2.33, O158–Ga127 1.90"], "rise_from_its_starting_place_Å": -0.01, "bader_charges_e": {"Ga127": 1.83, "O152": -1.28, "O158": -1.26, "sum over the ligands": -0.56}, "gap_eV": {"r²SCAN+rVV10": 2.19, "HSE06-D3(BJ)": 2.89}, "band_edges_from_the_vacuum_eV": {"r²SCAN+rVV10": {"highest_filled": -7.11, "lowest_empty": -4.92}, "HSE06-D3(BJ)": {"highest_filled": -7.6, "lowest_empty": -4.7}}, "dipole_e_Å": -2.42, "positions_Å": "N100 4.77 10.11 14.78; N107 3.07 7.38 14.76; N111 1.59 10.08 14.63; Ga121 1.67 11.87 15.30; Ga127 3.12 9.23 15.48; O152 2.48 11.02 16.84; C153 2.48 11.05 18.14; C154 1.75 12.16 18.78; C155 3.15 10.07 18.86; C156 3.81 8.94 18.35; C157 4.55 8.02 19.25; O158 3.85 8.59 17.11; H159 2.20 13.11 18.47; H160 1.77 12.09 19.87; H161 0.71 12.17 18.44; H162 3.17 10.18 19.93; H163 4.45 8.31 20.30; H164 5.60 8.04 18.96; H165 4.18 7.00 19.11"}, {"state": "Hacac", "formula": "C₅H₈O₂", "bonded_neighbours_Å": {"H1": "O8 1.03"}, "bader_charges_e": {"H1": 0.65, "O8": -1.2}}, {"state": "HF", "formula": "HF", "bonded_neighbours_Å": {"H1": "F2 0.92"}, "bader_charges_e": {"H1": 0.72, "F2": -0.72}}, {"state": "Sn(acac)₂", "formula": "SnC₁₀H₁₄O₄", "bonded_neighbours_Å": {"Sn1": "O8 2.15, O22 2.15, O2 2.26, O16 2.26"}, "bader_charges_e": {"Sn1": 1.45, "O22": -1.25}}, {"state": "SnF(acac)", "formula": "SnC₅H₇O₂F", "bonded_neighbours_Å": {"Sn1": "F2 1.96, O9 2.13, O3 2.13"}, "bader_charges_e": {"Sn1": 1.44, "F2": -0.76, "O9": -1.25}}]}, "run_times": ["r²SCAN+rVV10 relaxation in our DFT code, with the learned potential PET-MAD choosing the steps, 5 runs (152 to 165 atoms): 86 to 317 s each on 16 vCPUs (AMD EPYC, Intel Xeon).", "r²SCAN+rVV10 single point in our DFT code, with a search for lower electronic states, 5 runs (152 to 165 atoms): 97 to 359 s each on 16 vCPUs (AMD EPYC, Intel Xeon).", "search for low forms with the learned potential PET-MAD and D3(BJ), 2 runs (152 to 165 atoms): 2,727 to 3,338 s each on 16 vCPUs (AMD EPYC, Intel Xeon).", "rev-vdW-DF2 single point in our DFT code, with a search for lower electronic states, 2 runs (152 to 165 atoms): 78 to 170 s each on 16 vCPUs (AMD EPYC, Intel Xeon).", "RPBE single point in our DFT code, with a search for lower electronic states, 2 runs (152 to 165 atoms): 84 to 164 s each on 16 vCPUs (AMD EPYC, Intel Xeon).", "HSE06-D3(BJ) single point in our DFT code, with a search for lower electronic states, 2 runs (152 to 165 atoms): 371 to 881 s each on 16 vCPUs (AMD EPYC, Intel Xeon).", "ωB97M-V single point in our DFT code, with a search for lower electronic states, 2 runs (152 to 165 atoms): 1,435 to 1,764 s each on 16 vCPUs (AMD EPYC, Intel Xeon).", "search for a molecule's low forms with the learned potential OrbMol-v2, 4 runs (2 to 29 atoms): 16 to 932 s each on 8 vCPUs (AMD EPYC).", "r²SCAN+rVV10 relaxation of a molecule in our DFT code, with the learned potential OrbMol-v2 choosing the steps, 4 runs (2 to 29 atoms): 12 to 823 s each on 16 vCPUs (AMD EPYC).", "r²SCAN+rVV10 single point of a molecule in our DFT code, with a search for lower electronic states, 3 runs (2 to 16 atoms): 32 to 53 s each on 8 vCPUs (AMD EPYC).", "rev-vdW-DF2 single point of a molecule in our DFT code, with a search for lower electronic states, 3 runs (2 to 16 atoms): 18 to 34 s each on 8 vCPUs (AMD EPYC).", "RPBE single point of a molecule in our DFT code, with a search for lower electronic states, 3 runs (2 to 16 atoms): 9 to 20 s each on 8 vCPUs (AMD EPYC).", "HSE06-D3(BJ) single point of a molecule in our DFT code, with a search for lower electronic states, 3 runs (15 to 29 atoms): 13 to 19 s each on one H200.", "ωB97M-V single point of a molecule in our DFT code, with a search for lower electronic states, 3 runs (15 to 29 atoms): 21 to 29 s each on one H200.", "HSE06-D3(BJ) single point of a molecule in our DFT code, with a search for lower electronic states (2 atoms): 19 s on 8 vCPUs (AMD EPYC).", "ωB97M-V single point of a molecule in our DFT code, with a search for lower electronic states (2 atoms): 66 s on 8 vCPUs (AMD EPYC).", "r²SCAN+rVV10 single point of a molecule in our DFT code, with a search for lower electronic states (29 atoms): 47 s on 16 vCPUs (AMD EPYC).", "rev-vdW-DF2 single point of a molecule in our DFT code, with a search for lower electronic states (29 atoms): 32 s on 16 vCPUs (AMD EPYC).", "RPBE single point of a molecule in our DFT code, with a search for lower electronic states (29 atoms): 17 s on 16 vCPUs (AMD EPYC)."]}